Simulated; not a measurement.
{"what": "The passage of one Y atom through monolayer 1H-MoS₂ with Nb in place of one Mo.", "series": ["Metals through monolayer 1H-MoS₂ with Nb in place of one Mo (the metal changes)", "Y through openings in monolayer 1H-MoS₂ (the opening changes)"], "method": "Plane-wave PAW DFT in our DFT code, with a smooth cutoff about 450 eV, Gaussian smearing of 0.01 eV, a dipole correction and a search for lower electronic states at each minimum and top. Structures, and every value that names no other method, are from r²SCAN+rVV10 on Γ alone, at its own lattice constant. The values of HSE06+rVV10, rev-vdW-DF2, RPBE are single points at those structures, and not their own minima or saddles. HSE06's rVV10 has our DFT code's own fitted damping. RPBE has no dispersion. Each value under energies includes the change that r²SCAN+rVV10 gave on a Γ-centred 3×3 k-mesh. The periodic cell is neutral, with one guest, and the sheet free-standing, with no substrate, metal film or field. Energies are static, with no zero-point or thermal terms, and with collinear spin and no spin–orbit coupling.", "search": "The learned potential PET-MAD-S 1.6 proposed the structures: it dropped the atom on up to ten spots of each face (or of one, where they're alike) and put it at 16 random places in the sheet, all within 2.4 Å of the defect's middle, and relaxed 12 ways through, of which 3 had their minima relaxed in DFT. The minima and tops given here were then relaxed in r²SCAN+rVV10, with every atom free and the cell fixed, the tops by a climbing elastic band. The atom was also dropped into the widest channel in r²SCAN+rVV10 itself. The path is the lowest over all those hops, which may be joined through copies by symmetry. Hops that looked far lower than the highest weren't climbed. No path was tried on which the atom stays behind in place of one of the sheet's, so a lower route may exist. The landings and the path were chosen on the coarser k-mesh. In choosing the deepest minimum, two more within 0.15 eV of the lowest were also compared on the finer one.", "lab_check": "The barriers are unchecked, as we found no measured one for a metal's passage through a known opening. Against related measurements, mostly on supported sheets or bulk crystals, r²SCAN+rVV10 missed two of our marks. Taking a top under the free atom's energy plus 0.3 eV as passable, it gave 4 of 5 reported outcomes (3 of them inferred with DFT's help), but not the only one that was blocked, Au at bilayer silica. For K on graphene it gave a binding 46% (0.46 eV) stronger, and a height just over 7% lower, than those on graphite, against marks of 25% and 7%. It met our marks on 6 bond lengths in graphene's holes (1.2% off on average; 4 are EXAFS fits of N-doped carbon powders) and on adatoms' sites and magnetism (5 of 6 right, but not Co's site).", "known_errors": "The search can miss a lower path or minimum. A second one, with other random starts and twice the effort, moved 5 of 58 random cases' barriers by over 0.1 eV: one down by 0.4 eV (53%), and four up by 8 to 14%. Another learned potential led DFT to a barrier over 0.1 eV lower in 2 of 27 (by 4 to 5%), and to such a deeper minimum in 1 of 28 (by 7% of its binding). Cells about twice as large moved 10 barriers by 0.05 eV on average (1.5% of their mean, but 45% of the smallest), and their binding energies by up to 7%, though the cases that depend most on the k-mesh weren't among them. In 4 cases VASP, on the same structures, differed by up to 0.02 eV in the barrier (at most 8%) and up to 0.13 eV in the binding energy (29% of that one).", "definitions": "A minimum counts if the guest has pulled none of the sheet's atoms from its place and lies within 3.2 Å of the defect's axis, or else only where no other was found. A landing is the lowest such one that an atom dropped from that side relaxed into, which can lie within the sheet, or at which the proposed paths stopped at over 2.1 Å from the middle on that side, if the way from there has the same top. A barrier is the path's top over that landing, so it leaves out the energy to get away again afterwards. The binding energy is the free atom's and the empty sheet's, less that of the deepest minimum that counts, which needn't lie on the path. A height is over the sheet's middle plane, as that lies about the atom. The solid metal is hcp Y.", "empty_sheet": {"cell": "Mo26S54Nb1", "unstrained_lattice_constant_A": 3.172, "faces_are_alike": true, "widest_straight_channel_radius_to_the_nuclei_A": 1.82, "cell_moment_muB": {"r²SCAN+rVV10": 1.0, "HSE06+rVV10": 1.0, "rev-vdW-DF2": 1.0, "RPBE": 1.0}, "highest_filled_and_lowest_empty_level_from_the_upper_vacuum_eV": {"r²SCAN+rVV10": [-6.12, -5.98], "HSE06+rVV10": [-6.37, -6.03]}, "about": "This is the lowest form that was found from starts near the plain cut. One whose atoms have hopped to other sites could be lower.", "largest_move_as_the_opening_relaxed_A": 0.05}, "free_atom_moment_muB": {"r²SCAN+rVV10": 1.0, "HSE06+rVV10": 1.0, "rev-vdW-DF2": 1.0, "RPBE": 1.0}, "outcome": "In r²SCAN+rVV10 the cell's moment is 2 μB at the upper landing and 0 at the top, so the barrier assumes that the spin changes freely on the way.", "energies": {"barrier_from_above_eV": {"r²SCAN+rVV10": 5.75, "HSE06+rVV10": 5.08, "rev-vdW-DF2": 5.62, "RPBE": 6.03}, "binding_energy_eV": {"r²SCAN+rVV10": 4.32, "HSE06+rVV10": 4.38, "rev-vdW-DF2": 4.13, "RPBE": 3.48}, "top_over_the_free_atom_eV": {"r²SCAN+rVV10": 1.44, "HSE06+rVV10": 0.7, "rev-vdW-DF2": 1.49, "RPBE": 2.55}, "deepest_minimum_over_the_solid_metal_eV": {"r²SCAN+rVV10": 0.02}, "top_over_the_solid_metal_eV": {"r²SCAN+rVV10": 5.77}, "deepest_minimum_over_an_adatom_on_the_perfect_sheet_eV": {"r²SCAN+rVV10": -1.68, "HSE06+rVV10": -1.79, "rev-vdW-DF2": -1.6, "RPBE": -1.68}, "top_over_an_adatom_on_the_perfect_sheet_eV": {"r²SCAN+rVV10": 4.08, "HSE06+rVV10": 3.29, "rev-vdW-DF2": 4.02, "RPBE": 4.35}}, "agreement": {"barrier_from_above": "The 4 functionals span 0.95 eV (17% of r²SCAN+rVV10's value), and agree on the sign.", "binding_energy": "The 4 functionals span 0.90 eV (21% of r²SCAN+rVV10's value), and agree on the sign.", "top_over_the_free_atom": "The 4 functionals span 1.85 eV (128% of r²SCAN+rVV10's value), and agree on the sign."}, "rates": {"about": "log₁₀ of the passages a second of an atom at the upper landing, by Arrhenius's law with an assumed, and not calculated, attempt frequency of 10¹³ per second. It leaves out getting away on the far side, and the atom's leaving by easier ways.", "at_100_C": {"r²SCAN+rVV10": -64.7, "HSE06+rVV10": -55.6, "rev-vdW-DF2": -62.9, "RPBE": -68.4, "spread_in_decades": 12.8}, "at_400_C": {"r²SCAN+rVV10": -30.0, "HSE06+rVV10": -25.0, "rev-vdW-DF2": -29.1, "RPBE": -32.1, "spread_in_decades": 7.1}}, "landing_from_above": {"height_A": 3.41, "nearest_neighbours_A": {"S": [2.57, 2.66, 2.66], "Nb": [3.42]}, "guest_hirshfeld_moment_muB": 1.07, "guest_bader_charge_e": 1.34, "largest_move_of_a_sheet_atom_A": 0.04, "cell_moment_muB": {"r²SCAN+rVV10": 2.0, "HSE06+rVV10": 2.0, "rev-vdW-DF2": 2.0, "RPBE": 2.0}, "highest_filled_and_lowest_empty_level_from_the_upper_vacuum_eV": {"r²SCAN+rVV10": [-3.97, -3.73], "HSE06+rVV10": [-4.13, -3.7]}}, "top_of_the_path": {"height_A": 0.0, "nearest_neighbours_A": {"Mo": [2.43, 2.94, 3.24, 3.44], "S": [2.46, 2.46, 2.88, 2.88, 2.95, 2.95], "Nb": [2.81]}, "guest_hirshfeld_moment_muB": 0.07, "guest_bader_charge_e": 1.58, "sheet_bonds_opened": ["Mo–Nb from 3.20 to 5.08 Å", "Mo–S from 2.40 to 4.48 Å", "Mo–S from 2.40 to 4.48 Å"], "sheet_bonds_made": ["Mo–S from 3.96 to 2.43 Å", "Mo–S from 3.96 to 2.43 Å"], "largest_move_of_a_sheet_atom_A": 1.74, "cell_moment_muB": {"r²SCAN+rVV10": 0.0, "HSE06+rVV10": 0.0, "rev-vdW-DF2": 0.0, "RPBE": 0.0}, "highest_filled_and_lowest_empty_level_from_the_upper_vacuum_eV": {"r²SCAN+rVV10": [-5.77, -5.24], "HSE06+rVV10": [-6.09, -5.11]}, "energy_of_bending_the_sheet_alone_eV": 8.25}, "path": {"about": "From above to below, in r²SCAN+rVV10, without the finer mesh. Energies count from the landing from above, and the images' include the smearing's entropy.", "steps": [{"minimum_eV": 0.0, "height_A": 3.41, "nearest_neighbours_A": {"S": [2.57, 2.66, 2.66], "Nb": [3.42]}}, {"hop": "not climbed, as it looked far lower than the highest"}, {"minimum_eV": 0.06, "height_A": 2.99, "nearest_neighbours_A": {"S": [2.44, 2.46, 2.46], "Mo": [3.5, 3.5], "Nb": [3.53]}}, {"hop": "climbed", "top_eV": 5.67, "images_height_A": [2.99, 3.39, 2.64, 1.34, 0.0, -1.37, -2.58, -3.41, -2.99], "images_eV": [0.06, 0.14, 0.76, 4.64, 5.67, 4.57, 0.98, 0.13, 0.06], "images_cell_moment_muB": [2.0, 2.0, 0.0, 0.0, 0.0, 0.0, 0.0, 2.0, 2.0]}, {"minimum_eV": 0.06, "height_A": -2.99, "nearest_neighbours_A": {"S": [2.44, 2.46, 2.46], "Mo": [3.5, 3.5], "Nb": [3.53]}}, {"hop": "not climbed, as it looked far lower than the highest"}, {"minimum_eV": 0.0, "height_A": -3.41, "nearest_neighbours_A": {"S": [2.57, 2.66, 2.66], "Nb": [3.42]}}], "crosses_this_far_from_the_axis_A": 2.5, "higher_paths_tops_eV": [5.85, 6.54]}, "structures": {"about": "Cartesian positions in Å, from r²SCAN+rVV10, of the guest and of 24 of the sheet's atoms about its way.", "cell": [[14.276, 8.242, 0.0], [-14.276, 8.242, 0.0], [0.0, 0.0, 17.0]], "empty": ["Mo 3.20 -0.01 0.00", "S -3.17 1.83 1.55", "S -3.17 1.83 -1.55", "Nb 0.00 0.00 0.00", "S 1.63 -0.94 1.56", "S 1.63 -0.94 -1.56", "Mo -1.59 2.78 0.00", "S 0.00 1.88 1.56", "S 0.00 1.88 -1.56", "Mo 1.59 2.78 0.00", "Mo 0.00 -5.49 0.00", "Mo -1.61 -2.77 0.00", "S 0.00 -3.66 1.55", "S 0.00 -3.66 -1.55", "Mo 1.61 -2.77 0.00", "S 3.19 -3.68 1.55", "Mo -4.78 -2.76 0.00", "S -3.19 -3.68 1.55", "S -3.19 -3.68 -1.55", "S -4.78 -0.92 1.55", "S -4.78 -0.92 -1.55", "Mo -3.20 -0.01 0.00", "S -1.63 -0.94 1.56", "S -1.63 -0.94 -1.56"], "landing_from_above": ["Y -0.08 -0.04 3.42", "Mo 3.20 0.01 0.00", "S -3.19 1.83 1.57", "S -3.18 1.84 -1.55", "Nb 0.00 0.00 0.00", "S 1.64 -0.94 1.60", "S 1.62 -0.94 -1.56", "Mo -1.61 2.76 0.02", "S 0.00 1.89 1.60", "S 0.00 1.87 -1.56", "Mo 1.61 2.77 0.00", "Mo 0.00 -5.50 0.01", "Mo -1.60 -2.79 -0.01", "S -0.01 -3.67 1.57", "S 0.01 -3.67 -1.55", "Mo 1.59 -2.77 0.02", "S 3.19 -3.68 1.56", "Mo -4.76 -2.75 -0.01", "S -3.19 -3.69 1.55", "S -3.18 -3.68 -1.57", "S -4.79 -0.92 1.55", "S -4.78 -0.92 -1.57", "Mo -3.21 0.01 -0.01", "S -1.65 -0.95 1.60", "S -1.62 -0.94 -1.56"], "top_of_the_path": ["Y -1.44 -2.08 0.00", "Mo 3.14 0.00 0.00", "S -3.21 2.03 1.57", "S -3.21 2.03 -1.57", "Nb 0.03 0.32 0.00", "S 1.54 -0.92 1.55", "S 1.54 -0.92 -1.55", "Mo -1.61 2.92 0.00", "S 0.01 2.10 1.60", "S 0.01 2.10 -1.60", "Mo 1.59 2.87 0.00", "Mo 0.45 -5.78 0.00", "Mo -1.58 -4.50 0.00", "S 0.19 -3.86 1.57", "S 0.19 -3.86 -1.57", "Mo 1.71 -2.80 0.00", "S 3.26 -3.71 1.57", "Mo -4.83 -2.71 0.00", "S -3.29 -3.77 1.56", "S -3.29 -3.77 -1.56", "S -4.75 -0.87 1.54", "S -4.75 -0.87 -1.54", "Mo -3.26 0.24 0.00", "S -1.64 -0.39 1.79", "S -1.64 -0.39 -1.79"]}, "run_times": ["relaxation with r²SCAN+rVV10 in our DFT code (3 atoms): 6 s on 8 vCPUs (AMD EPYC).", "starting structures, relaxed by the learned potential PET-MAD-S 1.6 (81 atoms): 45 s on 4 vCPUs (AMD EPYC).", "r²SCAN+rVV10 relaxations in our DFT code, with searches for lower electronic states, 15 runs (81 to 82 atoms): 160 to 1,452 s each on 16 vCPUs (AMD EPYC, Intel Xeon).", "a search for resting places and paths, by the learned potential PET-MAD-S 1.6 (82 atoms): 1,440 s on 8 vCPUs (Intel Xeon).", "r²SCAN+rVV10 climbing elastic band in our DFT code, with a search for lower electronic states at its top, 3 runs (82 atoms): 2,056 to 4,756 s each on 16 vCPUs (AMD EPYC, Intel Xeon).", "single points in our DFT code, with searches for lower electronic states, by r²SCAN+rVV10, rev-vdW-DF2, RPBE, 6 runs (1 to 82 atoms): 77 to 1,691 s each on 16 vCPUs (AMD EPYC, AMD EPYC 9755, Intel Xeon).", "HSE06+rVV10 single point in our DFT code, started from r²SCAN+rVV10's, with searches for lower electronic states, 2 runs (82 atoms): 34 to 55 s each on one H100.", "single points in our DFT code, with searches for lower electronic states, by r²SCAN+rVV10 (81 atoms): 294 s on 16 vCPUs (Intel Xeon).", "HSE06+rVV10 single point in our DFT code, started from r²SCAN+rVV10's, with searches for lower electronic states, 2 runs (1 to 81 atoms): 18 to 78 s each on one H200.", "r²SCAN+rVV10 relaxation of the solid metal in our DFT code (2 atoms): 39 s on 8 vCPUs (AMD EPYC)."]}